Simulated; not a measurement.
{"formula": "CdSnF6", "space_group": "R-3", "property": "refractive index and optical absorption", "method": {"name": "r²SCAN by independent particles, moved to HSE06's gap, without excitons, local fields, phonons or spin–orbit coupling", "program": "dft", "known_error": "In our tests on 54 crystals with direct gaps over 1.2 eV, it missed the refractive index measured below the gap by 3% on average, while Abbe numbers were about a quarter too high, and absorption near the edge was often only half the measured."}, "notes": ["The onsets rest on HSE06's gap, which is too narrow in such halides, and leave out excitons, which lower a real edge and so take back part of that error. In our tests on five, that gap lay from 1.5 eV under the measured edge of absorption to 0.3 above it.", "The remaining notes are on the crystal's structure and ground state.", "The gap of a halide in r²SCAN is typically 25 to 35% too narrow, by our tests."], "values": {"refractive_index_at_long_wavelengths": 1.47, "electronic_permittivity": 2.15, "refractive_index_at_589_nm": 1.48, "refractive_index_at_589_nm_by_polarisation": {"across c": 1.47, "along c": 1.48}, "birefringence_at_long_wavelengths": 0.005, "birefringence_at_589_nm": 0.005, "abbe_number": 74, "onset_of_direct_absorption_at_1_per_μm_eV": 6.85, "onset_above_band_gap_eV": 0.6, "onset_of_direct_absorption_at_10_per_μm_eV": 7.3, "direct_absorption_at_589_nm_per_μm": 0, "efficiency_of_an_ideal_solar_cell_0.5_μm_thick_by_direct_absorption_percent": 0.0}, "structure": {"cell": {"a": 5.287, "c": 14.849}, "sites": [["Cd", "3a", 0, 0, 0], ["Sn", "3b", 0, 0, 0.5], ["F", "18f", 0.0158, 0.3109, 0.5775]], "relaxed_in": "r²SCAN", "starting_structure": "a calculated one from the Materials Project"}, "ground_state": {"method": "r²SCAN", "program": "dft", "energy_above_hull_meV_per_atom": 0, "magnetic_order": "none"}, "notes_on_the_results": {"notes": ["Every transition is moved up by 1.36 eV, which makes the least direct gap 6.25 eV, as in HSE06. That is also its band gap.", "The transition across r²SCAN's least direct gap, at Γ, is forbidden or nearly so: its Kane energy 2|p|²/m is under 0.01 eV. The first transition at that point whose mean Kane energy is 1 eV or more lies 0.61 eV higher.", "Direct absorption that is under 1 per μm, but can still matter in a thick piece, begins at the least direct gap of 6.25 eV.", "Some polarisation reaches 1 per μm at 6.84 eV, and at 6.93 eV all of them do, a spread of 0.09 eV. By axis, it is first reached at 6.84 eV across c and 6.93 eV along c.", "Up to 13 eV, the mean ε₂, smoothed, has peaks of 1.2 at 8.8 eV and 1.2 at 10.5 eV."]}, "run_times": {"this_property": ["HSE06 single point with band energies (8 atoms, 50 k-points, bands at 2 k-points): 7 s on 16 vCPUs (AMD EPYC).", "r²SCAN single point with independent-particle optics, 2 runs (8 atoms, 162 k-points): 8 s (1 k-point for the optics, 17 empty bands) and 5.2 min (26 empty bands) on 4 vCPUs (AMD EPYC).", "Together these used 23 vCPU-minutes."]}}